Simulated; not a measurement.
{"material": "amorphous Co₆₅B₁₅Hf₁₄Cr₆", "nominal_atomic_percent": {"B": 15.0, "Co": 65.0, "Cr": 6.0, "Hf": 14.0}, "how_its_cells_were_made": "The learned potential PET-OMat-S 1.0 cooled 4 melts of about 100 atoms (starting temperature 3800 to 4200 K) at 100 to 120 K/ps, with its pressure corrected to DFT's, to 45% of their starting temperature, and then to 300 K in a few ps. VASP, in r²SCAN at one k-point, with collinear spin from a ferromagnetic start, then relaxed each glass's atoms and volume at 0 K. So fast a quench leaves more disorder than a real glass has, and the composition may really crystallise or unmix.", "cell": "Number 2 of 3. One cell's values scatter about the glass's.", "atoms_in_the_cell": {"B": 15, "Co": 65, "Cr": 6, "Hf": 14}, "structure": {"method": "A learned potential's quench, relaxed in r²SCAN by VASP.", "cubic_cell_side_angstrom": 10.487, "positions_angstrom": {"B": [[7.48, 6.47, 0.25], [7.37, 9.57, 1.73], [1.01, 5.29, 7.49], [7.43, 1.8, 4.67], [4.62, 7.05, 9.12], [10.25, 6.09, 6.51], [4.7, 7.24, 7.38], [8.75, 9.14, 0.5], [8.82, 5.38, 10.44], [2.16, 8.46, 10.05], [1.86, 7.62, 4.66], [4.06, 7.3, 1.7], [0.53, 0.09, 2.1], [5.25, 4.49, 3.15], [6.1, 10.3, 9.57]], "Co": [[5.26, 3.47, 1.24], [2.94, 6.69, 0.03], [1.22, 9.0, 3.16], [9.6, 5.27, 8.46], [0.4, 3.16, 8.04], [6.42, 0.88, 7.79], [9.95, 4.1, 1.86], [7.69, 0.51, 0.25], [8.33, 5.83, 6.31], [9.65, 6.78, 2.26], [9.6, 5.18, 4.11], [5.41, 8.77, 2.09], [1.12, 2.22, 10.4], [7.47, 2.57, 1.31], [7.57, 0.71, 2.88], [8.73, 3.01, 3.63], [2.42, 1.94, 8.32], [2.31, 10.45, 9.97], [0.99, 1.65, 6.13], [2.86, 8.91, 1.52], [6.7, 3.74, 7.87], [0.21, 0.93, 8.49], [3.99, 5.3, 1.89], [2.93, 6.05, 7.97], [4.9, 5.21, 6.93], [2.4, 3.9, 1.07], [6.24, 2.71, 3.26], [3.68, 7.93, 3.74], [9.44, 7.57, 7.62], [5.59, 6.59, 3.18], [1.12, 3.62, 4.25], [0.32, 5.55, 0.38], [2.46, 0.8, 1.66], [0.95, 6.84, 9.07], [6.88, 8.61, 10.43], [9.51, 1.55, 1.7], [7.68, 8.25, 6.28], [3.38, 7.24, 5.94], [5.53, 6.61, 0.41], [6.14, 2.18, 9.75], [3.15, 8.41, 8.33], [4.29, 0.37, 8.76], [6.99, 4.47, 10.14], [0.51, 9.07, 8.87], [10.18, 0.08, 0.12], [5.56, 0.57, 4.09], [10.17, 9.94, 6.64], [7.53, 0.01, 5.7], [5.73, 8.76, 8.23], [5.84, 7.02, 5.59], [2.07, 9.57, 5.28], [4.64, 2.54, 7.84], [3.63, 10.23, 3.48], [1.7, 4.45, 9.35], [5.75, 2.05, 5.87], [1.33, 5.8, 5.33], [7.53, 7.56, 1.93], [1.0, 2.42, 2.34], [9.13, 7.38, 10.04], [3.47, 1.25, 5.9], [10.23, 4.07, 6.08], [1.75, 1.01, 4.0], [9.34, 9.45, 2.39], [7.78, 6.65, 4.21], [3.59, 2.2, 10.32]], "Cr": [[4.46, 8.84, 10.31], [0.53, 8.32, 0.87], [1.22, 7.76, 6.8], [3.82, 5.38, 4.5], [7.04, 8.92, 3.91], [2.06, 10.28, 7.41]], "Hf": [[9.88, 7.94, 4.71], [5.23, 0.7, 1.31], [8.35, 9.72, 8.52], [9.1, 2.91, 9.89], [4.83, 9.49, 6.04], [6.62, 4.34, 5.17], [2.71, 3.78, 6.49], [4.43, 4.57, 9.52], [3.66, 2.68, 3.49], [6.98, 6.5, 8.37], [7.44, 4.97, 2.16], [1.66, 6.19, 2.67], [9.74, 0.65, 4.3], [8.62, 2.18, 6.8]]}}, "density": {"method": "The volume that VASP's r²SCAN gave after the learned potential's quench.", "known_error": "Against 31 measured amorphous metals it was 3% high on average, and its root-mean-square error in a change was 9%.", "g_per_cm3": 9.8}}